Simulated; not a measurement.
{"formula": "C4H10Cl4HfSe2", "space_group": "P2_1", "property": "electric field gradients and quadrupole couplings", "method": {"name": "r²SCAN+rVV10", "program": "dft", "known_error": "In our tests on 74 crystals, 83 quadrupole couplings of various elements lay typically 10% from the measured ones, and within 25% four times in five, though small ones can be far off."}, "notes": ["The gradients are for atoms at rest. Vzz is the tensor's principal value of largest size. A coupling is the size of eQVzz/h, for the isotope's tabulated quadrupole moment Q (Stone, IAEA, INDC(NDS)-0833, 2021). A site's number counts its element's sites in the structure's order.", "Spin–orbit coupling is left out, which can move the gradients at and beside Hf. In our tests it moved some heavy elements' by next to nothing, and Bi's in Bi₂Se₃ by over half.", "Our tests had no ²H. Where water or a CH₃, NH₃ or NH₄ group turns, a measured coupling is an average, and can be far smaller.", "The remaining notes are on the crystal's structure and ground state.", "In a crystal of molecules, the gap in r²SCAN+rVV10 was typically 35 to 45% narrower than by G₀W₀ in our tests."], "caution": "Some of these results are doubtful; see the notes after them.", "structure": {"cell": {"a": 7.407, "b": 11.528, "c": 8.067, "beta": 116.03}, "sites": [["Hf", "2a", 0.1816, -0.0008, 0.2578], ["C", "2a", 0.0253, 0.0882, 0.7456], ["C", "2a", 0.3083, 0.3542, 0.6537], ["C", "2a", 0.3994, 0.8813, 0.9517], ["C", "2a", 0.449, 0.0077, 0.9503], ["H", "2a", 0.0582, 0.1225, 0.6362], ["H", "2a", -0.0116, -0.0035, 0.7265], ["H", "2a", 0.0973, 0.6364, 0.2472], ["H", "2a", 0.2198, 0.3063, 0.7081], ["H", "2a", 0.2474, 0.8602, 0.8508], ["H", "2a", 0.2762, 0.4465, 0.6462], ["H", "2a", 0.2822, 0.3211, 0.5186], ["H", "2a", 0.4049, 0.5312, 0.9398], ["H", "2a", 0.4489, 0.0313, 0.819], ["H", "2a", 0.504, 0.8274, 0.9235], ["Se", "2a", 0.2584, 0.1136, 0.981], ["Se", "2a", 0.4096, 0.825, 0.1846], ["Cl", "2a", 0.0361, 0.6504, 0.7443], ["Cl", "2a", 0.0772, 0.3957, 0.9939], ["Cl", "2a", 0.1996, 0.8725, 0.4938], ["Cl", "2a", 0.4891, 0.0998, 0.442]], "relaxed_in": "r²SCAN+rVV10", "starting_structure": "a measured one from the Crystallography Open Database"}, "values": {"sites": {"Hf": {"Vzz_1e21_V_per_m2": -13.0, "asymmetry": 0.93, "isotope": "177Hf", "quadrupole_coupling_size_MHz": 1056, "highest_NQR_line_MHz": 206}, "C1": {"Vzz_1e21_V_per_m2": 3.11, "asymmetry": 0.05}, "C2": {"Vzz_1e21_V_per_m2": 3.07, "asymmetry": 0.05}, "C3": {"Vzz_1e21_V_per_m2": 2.88, "asymmetry": 0.36}, "C4": {"Vzz_1e21_V_per_m2": 2.89, "asymmetry": 0.33}, "H1": {"Vzz_1e21_V_per_m2": 2.81, "asymmetry": 0.03, "isotope": "2H", "quadrupole_coupling_size_MHz": 0.194, "highest_NQR_line_MHz": 0.147}, "H2": {"Vzz_1e21_V_per_m2": 2.85, "asymmetry": 0.03, "isotope": "2H", "quadrupole_coupling_size_MHz": 0.197, "highest_NQR_line_MHz": 0.149}, "H3": {"Vzz_1e21_V_per_m2": 2.82, "asymmetry": 0.03, "isotope": "2H", "quadrupole_coupling_size_MHz": 0.195, "highest_NQR_line_MHz": 0.148}, "H4": {"Vzz_1e21_V_per_m2": 2.84, "asymmetry": 0.02, "isotope": "2H", "quadrupole_coupling_size_MHz": 0.197, "highest_NQR_line_MHz": 0.149}, "H5": {"Vzz_1e21_V_per_m2": 2.75, "asymmetry": 0.04, "isotope": "2H", "quadrupole_coupling_size_MHz": 0.19, "highest_NQR_line_MHz": 0.144}, "H6": {"Vzz_1e21_V_per_m2": 2.82, "asymmetry": 0.03, "isotope": "2H", "quadrupole_coupling_size_MHz": 0.195, "highest_NQR_line_MHz": 0.147}, "H7": {"Vzz_1e21_V_per_m2": 2.8, "asymmetry": 0.03, "isotope": "2H", "quadrupole_coupling_size_MHz": 0.193, "highest_NQR_line_MHz": 0.146}, "H8": {"Vzz_1e21_V_per_m2": 2.72, "asymmetry": 0.03, "isotope": "2H", "quadrupole_coupling_size_MHz": 0.188, "highest_NQR_line_MHz": 0.143}, "H9": {"Vzz_1e21_V_per_m2": 2.69, "asymmetry": 0.04, "isotope": "2H", "quadrupole_coupling_size_MHz": 0.186, "highest_NQR_line_MHz": 0.141}, "H10": {"Vzz_1e21_V_per_m2": 2.7, "asymmetry": 0.03, "isotope": "2H", "quadrupole_coupling_size_MHz": 0.187, "highest_NQR_line_MHz": 0.142}, "Se1": {"Vzz_1e21_V_per_m2": -43.2, "asymmetry": 0.61}, "Se2": {"Vzz_1e21_V_per_m2": -42.6, "asymmetry": 0.62}, "Cl1": {"Vzz_1e21_V_per_m2": 4.82, "asymmetry": 0.58, "Vzz_axis": "towards a neighbouring Hf", "isotope": "35Cl", "quadrupole_coupling_size_MHz": 9.52, "highest_NQR_line_MHz": 5.02}, "Cl2": {"Vzz_1e21_V_per_m2": 5.72, "asymmetry": 0.04, "Vzz_axis": "towards a neighbouring Hf", "isotope": "35Cl", "quadrupole_coupling_size_MHz": 11.3, "highest_NQR_line_MHz": 5.65}, "Cl3": {"Vzz_1e21_V_per_m2": 5.21, "asymmetry": 0.39, "Vzz_axis": "towards a neighbouring Hf", "isotope": "35Cl", "quadrupole_coupling_size_MHz": 10.3, "highest_NQR_line_MHz": 5.28}, "Cl4": {"Vzz_1e21_V_per_m2": 5.45, "asymmetry": 0.24, "Vzz_axis": "at 12° to its shortest bond (to Hf)", "isotope": "35Cl", "quadrupole_coupling_size_MHz": 10.8, "highest_NQR_line_MHz": 5.44}}}, "ground_state": {"method": "r²SCAN+rVV10", "program": "dft", "energy_above_hull_meV_per_atom": 53, "magnetic_order": "none"}, "notes_on_the_results": {"notes": ["By Löwdin's projections, Cl2's p orbital along the axis of Vzz holds 1.75 electrons, and the two across it 1.86 each on average; Cl3's p orbital along the axis of Vzz holds 1.73 electrons, and the two across it 1.84 each on average; Cl4's p orbital along the axis of Vzz holds 1.75 electrons, and the two across it 1.86 each on average. These counts move charge from anions to cations, so they compare only between sites with like neighbours, and to about 0.03 electron. In our tests an imbalance of under 0.2 electron followed the gradient poorly.", "Where the asymmetry is near 1, Vzz's sign and axis say little."]}, "run_times": {"this_property": ["r²SCAN+rVV10 single point with electric field gradients (42 atoms, 72 k-points): 30 s on 16 vCPUs (AMD EPYC).", "r²SCAN+rVV10 single point (42 atoms, 72 k-points): 44 s on 16 vCPUs (AMD EPYC).", "Together these used 20 vCPU-minutes."]}}